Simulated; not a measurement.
{"formula": "Pd2CuAg3", "space_group": "P-1", "property": "Bader charges", "method": {"name": "r²SCAN, with Bader's analysis of the density", "program": "our DFT code", "known_error": "In our tests on over 100 crystals, our DFT code's and VASP's mean charges of an element differed by 0.01 e in the median, and by about 0.3 e at most, in perchlorates, where our DFT code's match a calculation with all the electrons."}, "notes": ["A Bader charge is not an oxidation state: in a salt it's usually smaller, and in an alloy it also counts how the atoms share the space.", "Our own script averages the atoms' charges, and gives any maximum of the density on a bond between two like atoms of a non-metal or metalloid to those atoms.", "Electrons between the atoms, as in an electride, count as an atom's unless the density has a maximum there."], "structure": {"cell": {"a": 4.846, "b": 6.317, "c": 6.834, "alpha": 111.75, "beta": 90.56, "gamma": 105.22}, "sites": [["Pd", "2i", 0.0566, 0.3843, 0.2997], ["Pd", "2i", 0.2927, 0.6206, 0.0386], ["Cu", "2i", 0.3769, 0.3863, 0.6306], ["Ag", "2i", 0.1274, 0.1291, 0.8755], ["Ag", "2i", 0.2057, 0.8713, 0.4554], ["Ag", "2i", 0.4652, 0.1376, 0.2171]], "relaxed_in": "r²SCAN", "starting_structure": "a calculated one from the Alexandria database"}, "values": {"mean_charges_e": {"Pd": -0.2, "Cu": 0.22, "Ag": 0.06}, "mean_basin_volumes_Å3": {"Pd": 16.4, "Cu": 12.4, "Ag": 15.9}}, "ground_state": {"method": "r²SCAN", "program": "our DFT code", "energy_above_hull_meV_per_atom": 56, "magnetic_order": "none"}, "run_times": {"this_property": ["Our DFT code, r²SCAN single point with Bader charges (12 atoms, 490 k-points): 40 s on 16 vCPUs (AMD EPYC)."]}}